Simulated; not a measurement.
{"formula": "Rh4InBi12", "space_group": "Im-3", "property": "relaxed structure and formation energy", "method": {"name": "r²SCAN+rVV10", "program": "dft"}, "notes": ["A learned potential took the relaxation's first steps, and DFT finished it. No distortion of lower symmetry was looked for, except any that an order of spins or orbitals brings, so the crystal may be unstable against one.", "The values with spin–orbit coupling rest on a further run, with no atom moved. All the others leave it out. In our tests on four compounds of Pb, formation energies lay 0.12 eV per atom below measured enthalpies on average without the coupling, and 0.03 below with it.", "The hull is built from a list of measured and predicted phases of these elements, in the same method. Most of those were relaxed by a learned potential and then loosely by DFT, which in a few left the potential's cell as it was.", "In our tests the cohesive energies of 22 transition metals missed by 0.4 eV per atom on average, and a compound carries its elements' errors in proportion.", "Without spin–orbit coupling, which lowers free atoms of Tl, Pb, Bi and Po, the cohesive energy is too high.", "The states at the Fermi level are averaged over about 0.1 eV.", "The formation energy is relative to fcc Rh, fcc In and rhombohedral Bi.", "Our list of phases has no other structure of this formula, so none was compared."], "structure": {"cell": {"a": 9.701}, "sites": [["Rh", "8c", 0.25, 0.25, 0.25], ["In", "2a", 0, 0, 0], ["Bi", "24g", 0, 0.1579, 0.3349]], "relaxed_in": "r²SCAN+rVV10", "before_relaxation": {"source": "a calculated one from the Alexandria database", "space_group": "Im-3", "cell": {"a": 9.825}, "sites": [["Rh", "8c", 0.25, 0.25, 0.25], ["In", "2a", 0, 0, 0], ["Bi", "24g", 0, 0.1586, 0.335]]}}, "values": {"formation_energy_eV_per_atom": -0.171, "energy_above_hull_meV_per_atom": 15, "cohesive_energy_eV_per_atom": 3.49, "band_gap_eV": 0.0, "states_at_fermi_level_per_eV_per_atom": 0.34, "unenhanced_sommerfeld_coefficient_mJ_per_K2_per_mol_of_atoms": 0.81, "density_g_per_cm3": 11.04, "volume_Å3_per_atom": 26.85, "magnetic_order": "none", "formation_energy_with_spin_orbit_eV_per_atom": -0.114, "band_gap_with_spin_orbit_eV": 0.0, "states_at_fermi_level_with_spin_orbit_per_eV_per_atom": 0.4, "dimensions_of_bonding": 3, "is_polar": false, "nearest_neighbours_Å": {"Rh–Bi": 2.71, "In–Bi": 3.59}, "neighbours": {"Rh": "6 Bi at 2.71 Å [octahedron, angles 86 to 94°]", "In": "12 Bi at 3.59 Å [distorted icosahedron]", "Bi": "2 Rh at 2.71 Å (127° apart), 2 Bi at 3.06 and 3.20 Å and 1 In at 3.59 Å"}, "lowest_mixture_of_other_formulas": [{"formula": "RhBi2", "space_group": "P2_1/c", "share_of_atoms": 0.559, "formation_energy_eV_per_atom": -0.232, "structure_is_from": "the Materials Project"}, {"formula": "Bi", "share_of_atoms": 0.333}, {"formula": "Rh5In6", "space_group": "P-3m1", "share_of_atoms": 0.108, "formation_energy_eV_per_atom": -0.521, "structure_is_from": "our own calculations"}], "energy_above_that_mixture_meV_per_atom": 15}, "notes_on_the_results": {"notes": ["The relaxed crystal is itself among the listed phases, one from Alexandria.", "No moments survive from a start with parallel spins."], "on_the_method": {"known_error": "On compounds with a large volume per atom in our tests, it missed measured formation enthalpies by 0.06 eV per atom and volumes by 1.7% on average. Its competing phases and elements may have used any of our builds. Put on one zero, their energies agreed within 0.13 meV per atom in nine of ten, but about one magnetic run in fifty ended in another state."}}, "run_times": {"relaxation_and_ground_state": ["The learned potential PET-MAD, first guess at the structure, which DFT may not use (17 atoms): 10 s on 4 vCPUs (Intel Xeon).", "r²SCAN+rVV10 single point, 2 runs (17 atoms): 13 s (3×3×3 k-mesh, spin-polarised) and 14 s (5×5×5 k-mesh, light settings) on 4 vCPUs (AMD EPYC).", "r²SCAN+rVV10 single point (17 atoms, 5×5×5 k-mesh, spin-polarised, light settings): 8 s on 16 vCPUs (AMD EPYC).", "r²SCAN+rVV10 relaxation, 2 runs (17 atoms): 11 s (6×6×6 k-mesh, 3 steps) and 12 s (5×5×5 k-mesh, 5 steps) on 16 vCPUs (AMD EPYC).", "r²SCAN+rVV10 single point with band energies (17 atoms, 5×5×5 k-mesh, bands at 35 k-points): 13 s on 16 vCPUs (AMD EPYC).", "r²SCAN+rVV10 single point with density of states (17 atoms, 4×4×4 k-mesh, 8×8×8 k-mesh for the density of states): 12 s on 16 vCPUs (AMD EPYC).", "r²SCAN+rVV10+SOC single point with density of states (17 atoms, 4×4×4 k-mesh, 8×8×8 k-mesh for the density of states): 30 s on 16 vCPUs (AMD EPYC).", "Together these used 25 vCPU-minutes."]}}